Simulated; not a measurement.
{"material": "amorphous Zn₇₉Sn₂₁ oxide", "nominal_atomic_percent": {"O": 54.75, "Sn": 9.5, "Zn": 35.75}, "how_its_cells_were_made": "The learned potential PET-MAD-S 1.6 cooled 6 melts of about 100 atoms (starting temperature 2900 to 3400 K) at 63 to 220 K/ps, with its pressure corrected to DFT's, to 45% of their starting temperature, and then to 300 K in a few ps. VASP, in r²SCAN+rVV10 without spin, then relaxed each glass's atoms and volume at 0 K. Springs kept the hot anions from pairing. So fast a quench leaves more disorder than a real glass has, and the composition may really crystallise or unmix.", "cell": "Number 4 of 6. One cell's values scatter about the glass's.", "atoms_in_the_cell": {"O": 56, "Sn": 10, "Zn": 36}, "structure": {"method": "A learned potential's quench, last relaxed in r²SCAN+rVV10 by our DFT code.", "cubic_cell_side_angstrom": 10.766, "positions_angstrom": {"O": [[8.44, 2.01, 2.91], [10.22, 4.56, 2.42], [4.07, 9.66, 8.41], [8.1, 3.61, 0.25], [3.9, 4.17, 6.58], [2.74, 10.55, 3.52], [3.13, 2.56, 4.54], [4.35, 1.81, 8.29], [9.91, 6.74, 4.55], [6.0, 9.4, 5.9], [1.93, 5.62, 1.63], [2.11, 8.63, 1.46], [9.8, 1.34, 10.49], [8.45, 9.72, 3.69], [8.1, 1.02, 5.38], [3.01, 5.27, 9.89], [0.28, 4.39, 10.01], [5.35, 3.01, 0.09], [4.56, 5.63, 3.73], [0.15, 9.97, 4.71], [8.66, 8.26, 6.57], [3.73, 8.42, 5.47], [0.08, 0.01, 2.14], [4.95, 0.98, 5.61], [6.59, 8.71, 8.86], [6.73, 6.19, 5.96], [8.93, 6.0, 8.28], [5.79, 5.71, 0.58], [1.71, 7.55, 4.02], [0.68, 7.4, 10.03], [1.41, 2.74, 6.97], [9.24, 2.88, 8.1], [5.83, 0.19, 3.25], [7.1, 0.75, 8.62], [10.28, 10.71, 7.56], [3.9, 0.36, 0.33], [7.5, 4.98, 2.91], [0.2, 1.88, 4.61], [9.34, 4.26, 5.54], [4.2, 7.83, 0.15], [6.64, 3.41, 5.47], [2.45, 0.39, 7.0], [1.08, 8.32, 7.22], [7.55, 8.0, 1.79], [1.85, 2.1, 9.76], [1.49, 5.06, 4.59], [1.49, 10.27, 10.0], [7.0, 0.32, 0.79], [6.33, 4.18, 8.62], [5.66, 2.74, 2.69], [10.49, 7.79, 2.2], [9.2, 9.02, 9.77], [4.52, 6.59, 7.81], [1.56, 2.42, 1.62], [4.75, 8.58, 2.84], [1.09, 5.51, 7.26]], "Sn": [[4.51, 10.02, 4.46], [6.41, 1.8, 4.33], [0.56, 6.04, 3.1], [9.62, 0.62, 3.85], [1.15, 9.27, 3.08], [2.37, 6.98, 0.25], [3.1, 0.52, 9.2], [6.49, 4.1, 1.43], [3.42, 2.17, 6.49], [0.83, 0.99, 0.45]], "Zn": [[2.0, 3.89, 0.31], [0.65, 0.97, 6.37], [7.08, 9.8, 2.26], [7.83, 9.7, 5.57], [3.62, 7.24, 3.8], [9.07, 0.99, 8.62], [3.83, 9.5, 1.29], [8.77, 7.73, 3.29], [0.26, 9.25, 8.88], [5.22, 1.38, 1.26], [10.32, 9.11, 6.31], [0.45, 3.03, 8.62], [5.84, 10.34, 7.65], [9.91, 8.16, 0.48], [8.36, 1.69, 0.95], [7.42, 10.01, 10.03], [8.21, 7.79, 8.43], [9.88, 4.17, 0.67], [2.76, 9.19, 6.98], [5.76, 7.31, 1.57], [6.05, 2.29, 9.15], [0.47, 3.97, 5.82], [4.86, 7.94, 9.14], [4.91, 4.85, 9.84], [8.96, 3.9, 3.68], [8.23, 4.33, 9.01], [8.74, 6.15, 6.11], [3.35, 4.43, 4.5], [1.86, 1.75, 3.42], [8.36, 2.81, 6.38], [0.06, 6.0, 8.81], [1.05, 6.84, 5.84], [5.41, 7.57, 6.34], [2.93, 5.43, 7.8], [5.72, 4.79, 6.93], [6.32, 5.2, 4.36]]}}, "density": {"method": "The volume that VASP's r²SCAN+rVV10 gave after the learned potential's quench.", "known_error": "It was 4% from the measured density (root mean square) in 45 oxide glasses and dense films.", "g_per_cm3": 5.9}, "thermal_conductivity": {"method": "Calculated by the harmonic theory of Allen and Feldman, in r²SCAN+rVV10 without spin, by our plane-wave PAW DFT code. That relaxed the cell's atoms again at its volume, to 0.003 eV/Å, and found its force constants by perturbation theory, at 500 eV and Γ. They were interpolated to 4×4×4 wavevectors, with the long-ranged forces of the Born charges. A mode's diffusivity sums its couplings to the others by the heat flux, and we gave that sum's delta function a Gaussian's standard deviation of 0.92 meV, which is four spacings of the lower half of the modes. The modes have Bose–Einstein statistics, and the structure is frozen at every temperature. Anharmonicity, the long free paths of sound waves, any electrons' heat and a film's interfaces are left out.", "known_error": "It usually reads low, and it failed its check on films. For about 55 bulk oxide glasses at room temperature, it gave a median 0.8 of the measured value, and 0.65 to 1.1 for eight in ten. About a quarter of those were measured as diffusivities, which we multiplied by our own heat capacities. For 19 oxide and nitride films the median was 0.8 too, but that range was 0.5 to 1.6, and it predicted the changes between one laboratory's films no better than assuming none. In–Zn and In–Ga–Zn oxides read 0.45 to 0.75, and no oxide of Hf or Zr could be checked. Other temperatures are nearly unchecked, and the cold values can be much lower still, as Si₃N₄'s was at 100 K.", "at_300_k_w_per_m_k": 0.772, "along_x_y_and_z_at_300_k_w_per_m_k": [0.746, 0.776, 0.795], "by_temperature_w_per_m_k": {"100 K": 0.454, "150 K": 0.582, "200 K": 0.67, "250 K": 0.731, "300 K": 0.772, "400 K": 0.823, "500 K": 0.85, "600 K": 0.866}}, "dielectric_response": {"method": "Perturbation theory in r²SCAN+rVV10 by our DFT code, on a shifted 2×2×2 mesh, with the ions' part from the harmonic modes at Γ. One soft mode can dominate that part in a cell.", "known_error": "These weren't themselves checked against measurements. In 356 oxide cells both constants were a median 2% above those of a method in VASP, whose static constant erred by about 25% against measured oxides. That one was 1.6 to 1.8 times too high for five of nine films with much La or Zr, and only 0.4 to 0.6 of the four highest measured constants, those of Nb₂O₅, SrTa₂O₆, LaLuO₃ and a bismuth borate.", "electronic_dielectric_constant": 4.29, "static_dielectric_constant": 15.7, "mean_born_charges_e": {"O": -2.06, "Sn": 3.87, "Zn": 2.12}}, "notes_on_the_results": {"remarks": ["2 of the 6 melts showed Bragg peaks at first, and ended amorphous only when cooled again, faster."]}, "run_times": ["r²SCAN+rVV10 relaxation, perturbation theory with a field and Allen–Feldman sums in our DFT code (102 atoms): 671 s on 16 vCPUs (AMD EPYC)."]}